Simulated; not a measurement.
{"formula": "Ca2HfTiO6", "space_group": "P2_1/c", "property": "Seebeck coefficient against doping and temperature", "of": {"carriers": "holes"}, "method": {"name": "Boltzmann equation at a constant relaxation time, on HSE06's bands with spin–orbit coupling, as our own script fitted them to its levels and r²SCAN's", "program": "The DFT code and BoltzTraP2 26.3.1", "known_error": "In our only tests with gaps over 1 eV in r²SCAN, on three oxides and TiCoSb, whose gaps reach 2.2 eV, it fell short of all 14 measured coefficients, typically by a third."}, "notes": ["BoltzTraP2 interpolated the bands from 186 k-points that symmetry leaves distinct, and misses further points near the edges by about 3 meV.", "Each mass is that of one parabolic band with as many holes and the same conductivity or Seebeck coefficient.", "The values without an axis are for grains of all orientations side by side. In so low a symmetry the axes are the conductivity's principal ones, which are found anew at each doping and temperature.", "While one sign of carrier conducts, the coefficient depends on how the relaxation time changes with energy, and not on its length. The second set of values has scattering in proportion to the density of states, which in doped crystals missed measurements by more, nearly always falling short, and sometimes had the wrong sign.", "Doping only moves the Fermi level in the static crystal's bands, which is crude at 10²¹ per cm³. Phonon drag and polarons are left out, and whether the crystal can be so doped or so heated isn't calculated.", "The remaining notes are on the crystal's structure and ground state.", "In a wide-gap oxide of Ti, V, Nb, Ta, Mo or W, the gap in r²SCAN is typically 0 to 15% below the measured edge of absorption, by our tests."], "caution": "Some of these results are doubtful; see the notes after them.", "values": {"net_doping_per_cm3": [1e+18, 1e+19, 1e+20, 1e+21], "seebeck_coefficient_microvolt_per_K": {"300 K": [593, 397, 220, 105], "600 K": [770, 572, 378, 209], "900 K": [865, 667, 470, 282]}, "seebeck_coefficient_with_scattering_by_density_of_states_microvolt_per_K": {"300 K": [473, 279, 108, -11], "600 K": [633, 435, 241, 70], "900 K": [726, 528, 331, 144]}, "seebeck_coefficient_by_axis_microvolt_per_K": {"best conducting": {"300 K": [574, 378, 196, 73], "600 K": [734, 536, 342, 175], "900 K": [832, 634, 437, 253]}, "second": {"300 K": [597, 402, 266, 128], "600 K": [802, 604, 409, 230], "900 K": [888, 689, 492, 301]}, "third": {"300 K": [636, 441, 229, 131], "600 K": [794, 596, 402, 233], "900 K": [882, 684, 486, 297]}}, "conductivity_over_relaxation_time_1e18_per_ohm_m_s": {"300 K": [0.017, 0.16, 1.5, 8.8], "600 K": [0.0073, 0.072, 0.7, 5.7], "900 K": [0.0046, 0.046, 0.45, 4.2]}, "conductivity_over_relaxation_time_by_axis_1e18_per_ohm_m_s": {"best conducting": {"300 K": [0.028, 0.28, 2.4, 11], "600 K": [0.0098, 0.097, 0.93, 6.8], "900 K": [0.0052, 0.052, 0.52, 4.5]}, "second": {"300 K": [0.011, 0.11, 1.0, 8.8], "600 K": [0.0066, 0.065, 0.64, 5.7], "900 K": [0.0047, 0.047, 0.47, 4.4]}, "third": {"300 K": [0.011, 0.11, 0.96, 6.3], "600 K": [0.0054, 0.054, 0.53, 4.6], "900 K": [0.0038, 0.038, 0.38, 3.6]}}, "fermi_level_below_the_valence_band_top_eV": {"300 K": [-0.1, -0.04, 0.02, 0.11], "600 K": [-0.32, -0.2, -0.08, 0.05], "900 K": [-0.57, -0.39, -0.21, -0.03]}, "conductivity_mass_in_electron_masses": {"300 K": [1.7, 1.7, 1.9, 3.2], "600 K": [3.9, 3.9, 4.0, 5.0], "900 K": [6.2, 6.2, 6.2, 6.8]}, "seebeck_mass_in_electron_masses": {"300 K": [2.2, 2.2, 2.4, 3.8], "600 K": [4.2, 4.3, 4.4, 5.2], "900 K": [5.9, 5.9, 6.0, 6.4]}, "highest_power_factor_over_relaxation_time_1e10_W_per_m_K2_s": {"300 K": 9.7, "600 K": 25, "900 K": 33}, "doping_at_that_power_factor_per_cm3": {"300 K": 1e+21, "600 K": 1e+21, "900 K": 1e+21}, "seebeck_coefficient_at_that_power_factor_microvolt_per_K": {"300 K": 105, "600 K": 209, "900 K": 282}, "gap_of_these_bands_eV": 4.6}, "structure": {"cell": {"a": 5.458, "b": 5.6, "c": 9.501, "beta": 124.85}, "sites": [["Ca", "4e", 0.2618, 0.0479, 0.7501], ["Hf", "2a", 0, 0, 0], ["Ti", "2d", 0.5, 0, 0.5], ["O", "4e", 0.1656, 0.0288, 0.2572], ["O", "4e", 0.2587, 0.6991, 0.0477], ["O", "4e", 0.3524, 0.2117, 0.0489]], "relaxed_in": "r²SCAN", "starting_structure": "a calculated one from the Alexandria database"}, "ground_state": {"method": "r²SCAN", "program": "dft", "energy_above_hull_meV_per_atom": 12, "magnetic_order": "none"}, "notes_on_the_results": {"notes": ["The bands are r²SCAN's, corrected by a fit to HSE06's own levels at 38 k-points. Near the edges the fit misses a point that is left out of it by about 5 meV, on average.", "The bands have a gap of 4.60 eV, against a gap of 3.44 eV in r²SCAN with spin–orbit coupling.", "Within 0.3 eV of their top, the valence bands have maxima at Γ (one valley), at Γ (one valley, 0.04 eV lower), at Γ (one valley, 0.16 eV lower), at the zone-boundary point k = (0, 0, 0.5) (one valley, 0.18 eV lower) and further off at other points. Here k is in the reciprocal axes of the conventional cell. Valleys with a barrier of under 15 meV between them count as one.", "The highest power factor is sought among the dopings of 10¹⁷ to 10²¹ per cm³ that give the coefficient the carriers' own sign, and leave the Fermi level within 0.5 eV of the gap. At 300, 600 and 900 K it is still rising at one of those limits."]}, "run_times": {"this_property": ["r²SCAN+SOC single point with band energies, 5 runs (20 atoms, 36 k-points): from 12 s (bands at 8 k-points) to 94 s (bands at 75 k-points) on 16 vCPUs, summing to 4.0 min.", "Gaussian-process model of a hybrid's correction to the bands, 3 runs: 2 to 3 s each on 4 vCPUs (AMD EPYC), summing to 7 s.", "HSE06+SOC single point with band energies, 3 runs (20 atoms, 18 k-points, light settings): from 95 s (bands at 12 k-points) to 2.2 min (bands at 9 k-points) on 32 vCPUs (Intel Xeon), summing to 5.7 min.", "BoltzTraP2, band interpolation and Boltzmann transport (20 atoms, 20 bands, 186 irreducible k-points): 10 s on 4 vCPUs (AMD EPYC).", "BoltzTraP2, band interpolation and search for valleys (20 atoms, 20 bands, 186 irreducible k-points): 5 s on 4 vCPUs (AMD EPYC).", "Together these used 4.1 vCPU-hours."]}}